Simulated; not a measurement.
{"formula": "C8H6Br2O", "space_group": "P2_12_12_1", "property": "relaxed structure and formation energy", "method": {"name": "r²SCAN+rVV10", "program": "dft", "known_error": "On molecular and organic crystals with hydrogen in our tests, none with a Hubbard U, it put 14 formation energies 0.1 eV per atom below their measured enthalpies, and made volumes 5% too small, on average. Its competing phases and elements may have used any of our builds. Put on one zero, their energies agreed within 0.13 meV per atom in nine of ten, but about one magnetic run in fifty ended in another state."}, "notes": ["A learned potential took the relaxation's first steps, and DFT finished it. No distortion of lower symmetry was looked for, except any that an order of spins or orbitals brings, so the crystal may be unstable against one.", "The hull is built from a list of measured and predicted phases of these elements, in the same method. Most of those were relaxed by a learned potential and then loosely by DFT, which in a few left the potential's cell as it was.", "The formation energy leaves out zero-point energy, which matters with so much hydrogen.", "The cohesive energy is relative to free atoms, and not to free molecules.", "An organic compound can lie far above the hull and still keep, since its bonds change only over high barriers.", "The groups are judged by their atoms' distances, and leave out bonds to metals.", "A label such as C1 counts that element's sites, in the structure's order.", "The formation energy is relative to graphite, H₂ molecules, O₂ molecules and solid Br₂.", "Our list of phases has no other structure of this formula, so none was compared.", "In a crystal of molecules, the gap in r²SCAN+rVV10 was typically 35 to 45% narrower than by G₀W₀ in our tests."], "values": {"formation_energy_eV_per_atom": -0.097, "energy_above_hull_meV_per_atom": 216, "cohesive_energy_eV_per_atom": 4.89, "band_gap_eV": 3.33, "gap_is_direct": true, "least_direct_gap_eV": 3.33, "density_g_per_cm3": 2.25, "volume_Å3_per_atom": 12.08, "magnetic_order": "none", "covalent_groups_of_non_metals_per_formula_unit": {"C8H6Br2O": 1}, "dimensions_of_bonding": 0, "is_polar": false, "nearest_neighbours_Å": {"C–H": 1.08, "C–O": 1.22, "C–C": 1.38, "C–Br": 1.89}, "neighbours": {"C1": "3 C (2 at 1.40 and 1 at 1.48 Å)", "C2, C3, C5 and C8": "1 H at 1.08 Å and 2 C at 1.38 to 1.40 Å (C–C–C 119 to 121°)", "C4": "1 O at 1.22 Å and 2 C at 1.48 and 1.51 Å", "C6": "2 H at 1.09 Å (107° apart), 1 C at 1.51 Å and 1 Br at 1.94 Å (C–C–Br 113°)", "C7": "2 C at 1.39 Å (122° apart) and 1 Br at 1.89 Å", "H1, H2, H3, H4, H5 and H6": "1 C at 1.08 to 1.09 Å", "O": "1 C at 1.22 Å", "Br1 and Br2": "1 C at 1.89 to 1.94 Å"}, "lowest_mixture_of_other_formulas": [{"formula": "C", "share_of_atoms": 0.441}, {"formula": "(H3O)Br", "space_group": "R3m", "share_of_atoms": 0.294, "formation_energy_eV_per_atom": -0.827, "structure_is_from": "the Materials Project"}, {"formula": "CH4", "space_group": "I-43m", "share_of_atoms": 0.147, "formation_energy_eV_per_atom": -0.258, "structure_is_from": "the Materials Project"}, {"formula": "HBr", "space_group": "Cmc2_1", "share_of_atoms": 0.118, "formation_energy_eV_per_atom": -0.264, "structure_is_from": "the Materials Project"}], "energy_above_that_mixture_meV_per_atom": 216}, "structure": {"cell": {"a": 3.966, "b": 9.498, "c": 21.813}, "sites": [["C", "4a", 0.0109, 0.073, 0.3388], ["C", "4a", 0.0559, 0.4333, 0.1447], ["C", "4a", 0.0832, 0.6819, 0.1214], ["C", "4a", 0.1802, 0.1116, 0.2806], ["C", "4a", 0.2135, 0.4028, 0.0895], ["C", "4a", 0.2131, 0.0086, 0.7399], ["C", "4a", 0.198, 0.4871, 0.5509], ["C", "4a", 0.2409, 0.6527, 0.0663], ["H", "4a", 0.0108, 0.8465, 0.3254], ["H", "4a", 0.0285, 0.7899, 0.134], ["H", "4a", 0.0325, 0.0775, 0.7626], ["H", "4a", 0.0719, 0.9269, 0.2264], ["H", "4a", 0.1858, 0.2627, 0.5358], ["H", "4a", 0.2652, 0.295, 0.0765], ["O", "4a", 0.2295, 0.2342, 0.2669], ["Br", "4a", 0.0015, 0.9453, 0.6645], ["Br", "4a", -0.0055, 0.5278, 0.4743]], "relaxed_in": "r²SCAN+rVV10", "before_relaxation": {"source": "a measured one from the Crystallography Open Database", "space_group": "P2_12_12_1", "cell": {"a": 4.085, "b": 9.602, "c": 21.989}, "sites": [["C", "4a", 0.0209, 0.0702, 0.3391], ["C", "4a", 0.0455, 0.4328, 0.1444], ["C", "4a", 0.0661, 0.6766, 0.1216], ["C", "4a", 0.1851, 0.1077, 0.2803], ["C", "4a", 0.1977, 0.4038, 0.0895], ["C", "4a", 0.2169, 0.0101, 0.7395], ["C", "4a", 0.2192, 0.489, 0.5515], ["C", "4a", 0.2189, 0.6488, 0.0668], ["H", "4a", 0.0139, 0.8588, 0.3292], ["H", "4a", 0.0199, 0.7703, 0.1324], ["H", "4a", 0.0624, 0.0715, 0.7615], ["H", "4a", 0.0866, 0.9342, 0.2293], ["H", "4a", 0.2198, 0.2776, 0.5402], ["H", "4a", 0.244, 0.3102, 0.0783], ["O", "4a", 0.2324, 0.2286, 0.2671], ["Br", "4a", 0.0135, 0.9476, 0.665], ["Br", "4a", 0.0195, 0.528, 0.4756]]}}, "measured": ["Measured at 200 K: a = 4.085 Å, b = 9.602 Å and c = 21.989 Å (Hosten and Betz, Zeitschrift für Kristallographie - New Crystal Structures, 2015; COD 8107715). The relaxed volume is 4.7% smaller. In the measured cell, the relaxed fractional coordinates put every atom but H within 0.11 Å of its measured place, and every H within 0.23 Å. A measured place of H is often rough, above all where it was found with X-rays, which hardly see H and put it too near the atom that it is bonded to."], "notes_on_the_results": {"notes": ["The strongest bonds, judged by their lengths, form separate C₈H₆OBr₂ groups, and the shortest contact between those is H–O at 2.19 Å. Between atoms other than H it is C–O at 3.11 Å.", "No moments survive from a start with parallel spins.", "The band gap is direct, at a point near k = (0.46, 0, 0). The valence bands are as high at the zone-boundary point k = (0.5, 0.5, 0), to within 0.01 eV. Here k is in the reciprocal axes of the conventional cell."]}, "run_times": {"relaxation_and_ground_state": ["The learned potential PET-MAD, first guess at the structure, which DFT may not use (68 atoms): 47 s on 4 vCPUs (AMD EPYC).", "r²SCAN+rVV10 single point (68 atoms, 12 k-points, spin-polarised): 21 s on 16 vCPUs (AMD EPYC).", "r²SCAN+rVV10 relaxation, 3 runs (68 atoms): from 15 s (12 k-points, 2 steps) to 41 s (48 k-points, 2 steps) on 16 vCPUs (AMD EPYC), summing to 97 s.", "r²SCAN+rVV10 single point with band energies, 3 runs (68 atoms, 12 k-points): from 18 s (bands at 14 k-points) to 48 s (bands at 49 k-points) on 16 vCPUs (AMD EPYC), summing to 1.7 min.", "Together these used 62 vCPU-minutes."]}}